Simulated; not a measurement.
{"formula": "Y3O", "space_group": "R-3c", "property": "relaxed structure and formation energy", "method": {"name": "r²SCAN", "program": "dft", "known_error": "On compounds other than oxides and halides in our tests, it missed measured formation enthalpies by 0.06 eV per atom and volumes by 1.6% on average. Its competing phases and elements may have used one too. Put on one zero, their energies agreed within 0.13 meV per atom in nine of ten, but about one magnetic run in fifty ended in another state."}, "notes": ["A learned potential took the relaxation's first steps, and DFT finished it. No distortion of lower symmetry was looked for, except any that an order of spins or orbitals brings, so the crystal may be unstable against one.", "The hull is built from a list of measured and predicted phases of these elements, in the same method. Most of those were relaxed by a learned potential and then loosely by DFT, which in a few left the potential's cell as it was.", "In our tests the cohesive energies of 22 transition metals missed by 0.4 eV per atom on average, and a compound carries its elements' errors in proportion.", "The states at the Fermi level are averaged over about 0.1 eV.", "The formation energy is relative to hcp Y (ferromagnetic in r²SCAN, unlike the real metal; the moments lower it by about 40 meV per atom) and O₂ molecules.", "Our list of phases has no other structure of this formula, so none was compared.", "r²SCAN can give a metal moments that are too large, or that the real one lacks, and can choose the wrong order."], "values": {"formation_energy_eV_per_atom": -1.515, "energy_above_hull_meV_per_atom": 99, "cohesive_energy_eV_per_atom": 5.31, "band_gap_eV": 0.0, "states_at_fermi_level_per_eV_per_atom": 0.81, "unenhanced_sommerfeld_coefficient_mJ_per_K2_per_mol_of_atoms": 1.9, "density_g_per_cm3": 5.04, "volume_Å3_per_atom": 23.3, "magnetic_order": "antiferromagnetic", "kind_of_order_is_decided_in_this_method": true, "net_moment_μB_per_formula_unit": 0.0, "dimensions_of_bonding": 3, "is_polar": false, "nearest_neighbours_Å": {"Y–O": 2.46}, "neighbours": {"Y": "2 O at 2.46 Å (135° apart) and 10 Y (4 at 3.47, 4 at 3.49 and 2 at 3.57 Å)", "O": "6 Y at 2.46 Å [OY₆ octahedron]"}, "lowest_mixture_of_other_formulas": [{"formula": "Y", "share_of_atoms": 0.583}, {"formula": "Y2O3", "space_group": "Ia-3", "share_of_atoms": 0.417, "formation_energy_eV_per_atom": -3.871, "structure_is_from": "the Materials Project"}], "energy_above_that_mixture_meV_per_atom": 99}, "structure": {"cell": {"a": 6.139, "c": 17.134}, "sites": [["Y", "18e", 0.3482, 0, 0.25], ["O", "6b", 0, 0, 0]], "relaxed_in": "r²SCAN", "before_relaxation": {"source": "a calculated one from the Alexandria database", "space_group": "R-3c", "cell": {"a": 6.206, "c": 16.887}, "sites": [["Y", "18e", 0.3504, 0, 0.25], ["O", "6b", 0, 0, 0]]}}, "run_times": {"relaxation_and_ground_state": ["The learned potential PET-MAD, first guess at the structure, which DFT may not use (8 atoms): 10 s on 4 vCPUs (AMD EPYC).", "r²SCAN single point, 16 runs: from 3 s (8 atoms, 200 k-points, light settings) to 79 s (8 atoms, 200 k-points, spin-polarised, light settings) on 4 vCPUs, summing to 8.9 min.", "r²SCAN relaxation, 3 runs (spin-polarised): from 17 s (8 atoms, 6×6×6 k-mesh, 5 steps) to 42 s (16 atoms, 108 k-points, 4 steps) on 4 vCPUs, summing to 87 s.", "r²SCAN relaxation (16 atoms, 108 k-points, spin-polarised, 4 steps): 4 s on one H100 GPU.", "r²SCAN relaxation (16 atoms, 256 k-points, spin-polarised, 4 steps): 24 s on 16 vCPUs (Intel Xeon).", "r²SCAN single point with band energies (16 atoms, 256 k-points, bands at 118 k-points, spin-polarised): 1.9 min on 4 vCPUs (Intel Xeon 6975P-C).", "Together these used 56 vCPU-minutes and 4 s of an H100."]}}